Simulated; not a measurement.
{"formula": "AgAl3(BO3)4", "space_group": "R32", "property": "band gap", "method": {"name": "HSE06, without phonons or spin–orbit coupling", "program": "dft", "known_error": "We have no test on such magnets, and in our tests on 44 magnetic insulators of 3d metals HSE06 missed the measured gap by 0.7 eV on average."}, "notes": ["The least direct gap is taken within one spin.", "HSE06's band edges were sought on its k-mesh, at points where the ground state's bands lie at or near their edges, and where its own levels pointed to a narrower gap. So a place that symmetry doesn't fix is usually taken from those bands, and is only rough.", "Coordinates of k are in the reciprocal axes of the conventional cell.", "The remaining notes are on the crystal's structure and ground state.", "Without a U, r²SCAN can turn an insulating oxide or halide with moments into a metal.", "r²SCAN can give a metal moments that are too large, or that the real one lacks, and can choose the wrong order."], "values": {"band_gap_eV": 0.26, "gap_type": "indirect", "valence_top_at": "zone-boundary point k = (0.5, 0.5, 0)", "conduction_bottom_at": "near k = (0, 1, 0.13)", "least_direct_gap_eV": 0.32, "least_direct_gap_at": "zone-boundary point k = (0.5, 0.5, 0)", "sizes_of_the_largest_moments_within_atomic_spheres_μB": {"Ag": 0.62, "O": 0.16}}, "structure": {"cell": {"a": 9.288, "c": 7.173}, "sites": [["Ag", "3a", 0, 0, 0], ["Al", "9d", 0.5588, 0, 0], ["B", "3b", 0, 0, 0.5], ["B", "9e", 0.445, 0, 0.5], ["O", "9e", 0.5918, 0, 0.5], ["O", "9e", 0.8517, 0, 0.5], ["O", "18f", 0.0352, 0.2222, 0.1865]], "relaxed_in": "r²SCAN", "starting_structure": "a calculated one from the Alexandria database"}, "ground_state": {"method": "r²SCAN", "program": "dft", "energy_above_hull_meV_per_atom": 59, "band_gap_eV": 0.0, "magnetic_order": "ferromagnetic"}, "notes_on_the_results": {"notes": ["Both edges belong to the minority spin."]}, "run_times": {"this_property": ["HSE06 single point with band energies, 2 runs (20 atoms, 84 k-points, spin-polarised): 1.9 min (bands at 5 k-points) and 2.1 min (bands at 13 k-points) on 16 vCPUs (AMD EPYC).", "PBEsol+U single point (20 atoms, 18 k-points, spin-polarised): 11 s on 4 vCPUs (AMD EPYC).", "HSE06 single point (20 atoms, 84 k-points, spin-polarised): 7.3 min on 16 vCPUs (AMD EPYC).", "Together these used 3.0 vCPU-hours."]}}